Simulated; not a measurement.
{"material": "amorphous Ga₀.₈Zr₀.₂O₁.₆ on GaN", "family": "amorphous insulators on GaN and silicon carbide", "design": {"channel": "GaN", "host": "Ga", "guest": "Zr", "share": 0.2, "nitrogen": 0}, "what": "one periodic stack of amorphous Ga₀.₈Zr₀.₂O₁.₆ and GaN(0001), with two interfaces", "formula": "Ga156Zr9H18N120O81", "method": "Quenched from the melt with the learned potential PET-MAD, and partly relaxed in r²SCAN with the channel's inner planes held. The barriers use this stack's line-up, HSE06 edges for the channel, and dielectric-dependent PBE0 edges for the vibrating glass. The channel is two mirrored halves, whose backs are capped with hydrogen and face each other across a gap.", "check_against_measurements": {"summary": "Barriers for holes were compared with 18 photoemission values from three groups, mostly of simple oxides on GaN. A change of insulator within one group's values was 0.63 eV off, against 1.03 eV for predicting no change, but among the metal oxides alone it was hardly better than predicting no change. Barriers for electrons failed the same check (1.6 eV off, no better than no change), and oxynitrides, the interface's own dipole and the other properties are unchecked.", "properties": {"barrier for holes": {"bar": "missed, with an error in a change of 0.63 eV, where 0.5 was allowed and predicting no change gives 1.03", "least_change_taken_as_resolved": "0.65 eV"}}, "failed": {"barrier for electrons": "an error in a change of 1.63 eV, against a bar of 0.50 and 1.60 for predicting no change"}}, "known_limit": "Against 12 measured cases on GaN and SiC, ten of this method's conduction edges were within about 0.8 eV, as often high as low. MgO's was about 3 eV too low, and that of an oxide of Al and Ti 1.5 eV too high. So a change in the barrier for electrons between insulators was no better than predicting none.", "caveats": ["By our own rule, a cell is partly crystallised if its cations' strongest Bragg peak is over half a perfect crystal's. Glassy ones have 0.15 to 0.4 of it, and some lie between.", "The hybrid's gaps of these glasses can miss those of real films by about 2 eV either way. Silica's is 9.9 eV against a measured 8.9 (Afanas'ev and Stesmans, 2000), and MgO's barriers on GaN are 2.3 eV for holes and 0.1 for electrons, against a measured 1.2 and 2.8 (Supardan and colleagues, 2019)."], "against_photoemission": "This very pair wasn't compared. In the check's Ga₂O₃ on GaN, the insulator's conduction edge over the channel's valence edge is 0.38 eV below one group's measured value, and the barrier for holes is within 0.1 eV of one group's measured value. This design may miss by another amount.", "quench_ps": 14.7, "partly_crystallised": false, "strongest_bragg_peak_of_the_cations": 0.332, "barriers_ev": {"electrons": 0.986, "holes": 0.986}, "r2scan_gap_at_one_k_point_ev": 2.132, "largest_force_left_ev_angstrom": 0.076, "structure_from_learned_potential": {"lattice_angstrom": [[9.567, 5.524, 0.0], [-9.567, 5.524, 0.0], [0.0, 0.0, 45.771]], "sites_fractional": [["Ga", 0.0028, 0.5034, 0.6135], ["Ga", 0.1734, 0.8341, 0.6131], ["Ga", 0.0014, 0.0046, 0.6135], ["Ga", 0.1691, 0.3329, 0.614], ["Ga", 0.3363, 0.6655, 0.6118], ["Ga", 0.336, 0.1656, 0.614], ["Ga", 0.5056, 0.5015, 0.6115], ["Ga", 0.6711, 0.8356, 0.6134], ["Ga", 0.5006, 0.9955, 0.6132], ["Ga", 0.67, 0.3344, 0.6136], ["Ga", 0.8339, 0.6672, 0.6129], ["Ga", 0.8361, 0.1688, 0.6125], ["N", 0.1694, 0.6663, 0.5986], ["N", 0.3373, 0.0005, 0.5989], ["N", 0.1707, 0.1679, 0.5996], ["N", 0.3349, 0.4977, 0.5991], ["N", 0.5031, 0.8316, 0.5986], ["N", 0.5022, 0.3317, 0.5994], ["N", 0.6699, 0.6698, 0.5983], ["N", 0.8362, 0.0032, 0.5983], ["N", 0.6665, 0.1656, 0.5996], ["N", 0.8344, 0.5008, 0.5989], ["N", 0.0042, 0.8359, 0.6005], ["N", 0.0039, 0.336, 0.5997], ["Ga", 0.1667, 0.6665, 0.5562], ["Ga", 0.334, 0.0002, 0.5565], ["Ga", 0.1674, 0.1669, 0.5568], ["Ga", 0.3331, 0.4994, 0.5563], ["Ga", 0.5008, 0.8333, 0.5562], ["Ga", 0.5002, 0.3325, 0.5566], ["Ga", 0.6671, 0.6676, 0.5561], ["Ga", 0.8336, 0.0003, 0.5562], ["Ga", 0.6665, 0.1665, 0.5566], ["Ga", 0.8333, 0.5, 0.5564], ["Ga", 0.0007, 0.8339, 0.557], ["Ga", 0.0007, 0.3339, 0.5567], ["N", 0.0, 0.5, 0.5423], ["N", 0.1667, 0.8333, 0.5423], ["N", 0.0, 0.0, 0.5423], ["N", 0.1667, 0.3333, 0.5423], ["N", 0.3333, 0.6667, 0.5423], ["N", 0.3333, 0.1667, 0.5423], ["N", 0.5, 0.5, 0.5423], ["N", 0.6667, 0.8333, 0.5423], ["N", 0.5, 0.0, 0.5423], ["N", 0.6667, 0.3333, 0.5423], ["N", 0.8333, 0.6667, 0.5423], ["N", 0.8333, 0.1667, 0.5423], ["Ga", 0.0, 0.5, 0.4995], ["Ga", 0.1667, 0.8333, 0.4995], ["Ga", 0.0, 0.0, 0.4995], ["Ga", 0.1667, 0.3333, 0.4995], ["Ga", 0.3333, 0.6667, 0.4995], ["Ga", 0.3333, 0.1667, 0.4995], ["Ga", 0.5, 0.5, 0.4995], ["Ga", 0.6667, 0.8333, 0.4995], ["Ga", 0.5, 0.0, 0.4995], ["Ga", 0.6667, 0.3333, 0.4995], ["Ga", 0.8333, 0.6667, 0.4995], ["Ga", 0.8333, 0.1667, 0.4995], ["N", 0.1667, 0.6667, 0.4855], ["N", 0.3333, 1.0, 0.4855], ["N", 0.1667, 0.1667, 0.4855], ["N", 0.3333, 0.5, 0.4855], ["N", 0.5, 0.8333, 0.4855], ["N", 0.5, 0.3333, 0.4855], ["N", 0.6667, 0.6667, 0.4855], ["N", 0.8333, 1.0, 0.4855], ["N", 0.6667, 0.1667, 0.4855], ["N", 0.8333, 0.5, 0.4855], ["N", 0.0, 0.8333, 0.4855], ["N", 1.0, 0.3333, 0.4855], ["Ga", 0.1667, 0.6667, 0.4428], ["Ga", 0.3333, 1.0, 0.4428], ["Ga", 0.1667, 0.1667, 0.4428], ["Ga", 0.3333, 0.5, 0.4428], ["Ga", 0.5, 0.8333, 0.4428], ["Ga", 0.5, 0.3333, 0.4428], ["Ga", 0.6667, 0.6667, 0.4428], ["Ga", 0.8333, 1.0, 0.4428], ["Ga", 0.6667, 0.1667, 0.4428], ["Ga", 0.8333, 0.5, 0.4428], ["Ga", 0.0, 0.8333, 0.4428], ["Ga", 1.0, 0.3333, 0.4428], ["N", 0.0, 0.5, 0.4288], ["N", 0.1667, 0.8333, 0.4288], ["N", 0.0, 0.0, 0.4288], ["N", 0.1667, 0.3333, 0.4288], ["N", 0.3333, 0.6667, 0.4288], ["N", 0.3333, 0.1667, 0.4288], ["N", 0.5, 0.5, 0.4288], ["N", 0.6667, 0.8333, 0.4288], ["N", 0.5, 0.0, 0.4288], ["N", 0.6667, 0.3333, 0.4288], ["N", 0.8333, 0.6667, 0.4288], ["N", 0.8333, 0.1667, 0.4288], ["Ga", 0.0, 0.5, 0.386], ["Ga", 0.1667, 0.8333, 0.386], ["Ga", 0.0, 0.0, 0.386], ["Ga", 0.1667, 0.3333, 0.386], ["Ga", 0.3333, 0.6667, 0.386], ["Ga", 0.3333, 0.1667, 0.386], ["Ga", 0.5, 0.5, 0.386], ["Ga", 0.6667, 0.8333, 0.386], ["Ga", 0.5, 0.0, 0.386], ["Ga", 0.6667, 0.3333, 0.386], ["Ga", 0.8333, 0.6667, 0.386], ["Ga", 0.8333, 0.1667, 0.386], ["N", 0.1667, 0.6667, 0.372], ["N", 0.3333, 1.0, 0.372], ["N", 0.1667, 0.1667, 0.372], ["N", 0.3333, 0.5, 0.372], ["N", 0.5, 0.8333, 0.372], ["N", 0.5, 0.3333, 0.372], ["N", 0.6667, 0.6667, 0.372], ["N", 0.8333, 1.0, 0.372], ["N", 0.6667, 0.1667, 0.372], ["N", 0.8333, 0.5, 0.372], ["N", 0.0, 0.8333, 0.372], ["N", 1.0, 0.3333, 0.372], ["H", 0.3333, 1.0, 0.3498], ["H", 0.1667, 0.1667, 0.3498], ["H", 0.3333, 0.5, 0.3498], ["H", 0.5, 0.8333, 0.3498], ["H", 0.6667, 0.6667, 0.3498], ["H", 0.6667, 0.1667, 0.3498], ["H", 0.8333, 0.5, 0.3498], ["H", 0.0, 0.8333, 0.3498], ["H", 1.0, 0.3333, 0.3498], ["Ga", 0.0023, 0.4999, 0.0004], ["Ga", 0.1625, 0.8288, 0.9998], ["Ga", 1.0, 0.9955, 0.9996], ["Ga", 0.167, 0.3291, 0.0014], ["Ga", 0.3276, 0.6597, 0.9991], ["Ga", 0.3315, 0.1633, 0.0016], ["Ga", 0.4961, 0.5005, 0.0004], ["Ga", 0.666, 0.8312, 0.9998], ["Ga", 0.5009, 0.9955, 0.0003], ["Ga", 0.6666, 0.3324, 0.0012], ["Ga", 0.8346, 0.6677, 0.0004], ["Ga", 0.8343, 0.1661, 0.001], ["N", 0.1656, 0.6648, 0.0145], ["N", 0.3332, 0.9947, 0.0137], ["N", 0.1647, 0.1615, 0.015], ["N", 0.3307, 0.4976, 0.015], ["N", 0.4966, 0.8275, 0.0132], ["N", 0.5001, 0.3343, 0.0137], ["N", 0.6657, 0.6653, 0.0141], ["N", 0.8336, 0.9987, 0.0135], ["N", 0.6659, 0.1644, 0.0146], ["N", 0.8336, 0.4993, 0.0136], ["N", 0.9994, 0.8316, 0.0149], ["N", 0.0002, 0.3319, 0.0141], ["Ga", 0.167, 0.6668, 0.0567], ["Ga", 0.3332, 0.9987, 0.0565], ["Ga", 0.1661, 0.1657, 0.0571], ["Ga", 0.3331, 0.5001, 0.057], ["Ga", 0.4993, 0.8321, 0.0563], ["Ga", 0.5001, 0.334, 0.0567], ["Ga", 0.6666, 0.6666, 0.0566], ["Ga", 0.8337, 0.9996, 0.0565], ["Ga", 0.6665, 0.1662, 0.057], ["Ga", 0.8338, 0.5006, 0.0566], ["Ga", 0.0003, 0.8335, 0.0569], ["Ga", 0.0002, 0.3334, 0.0568], ["N", 0.0, 0.5, 0.0707], ["N", 0.1667, 0.8333, 0.0707], ["N", 0.0, 0.0, 0.0707], ["N", 0.1667, 0.3333, 0.0707], ["N", 0.3333, 0.6667, 0.0707], ["N", 0.3333, 0.1667, 0.0707], ["N", 0.5, 0.5, 0.0707], ["N", 0.6667, 0.8333, 0.0707], ["N", 0.5, 0.0, 0.0707], ["N", 0.6667, 0.3333, 0.0707], ["N", 0.8333, 0.6667, 0.0707], ["N", 0.8333, 0.1667, 0.0707], ["Ga", 0.0, 0.5, 0.1135], ["Ga", 0.1667, 0.8333, 0.1135], ["Ga", 0.0, 0.0, 0.1135], ["Ga", 0.1667, 0.3333, 0.1135], ["Ga", 0.3333, 0.6667, 0.1135], ["Ga", 0.3333, 0.1667, 0.1135], ["Ga", 0.5, 0.5, 0.1135], ["Ga", 0.6667, 0.8333, 0.1135], ["Ga", 0.5, 0.0, 0.1135], ["Ga", 0.6667, 0.3333, 0.1135], ["Ga", 0.8333, 0.6667, 0.1135], ["Ga", 0.8333, 0.1667, 0.1135], ["N", 0.1667, 0.6667, 0.1275], ["N", 0.3333, 1.0, 0.1275], ["N", 0.1667, 0.1667, 0.1275], ["N", 0.3333, 0.5, 0.1275], ["N", 0.5, 0.8333, 0.1275], ["N", 0.5, 0.3333, 0.1275], ["N", 0.6667, 0.6667, 0.1275], ["N", 0.8333, 1.0, 0.1275], ["N", 0.6667, 0.1667, 0.1275], ["N", 0.8333, 0.5, 0.1275], ["N", 0.0, 0.8333, 0.1275], ["N", 1.0, 0.3333, 0.1275], ["Ga", 0.1667, 0.6667, 0.1702], ["Ga", 0.3333, 1.0, 0.1702], ["Ga", 0.1667, 0.1667, 0.1702], ["Ga", 0.3333, 0.5, 0.1702], ["Ga", 0.5, 0.8333, 0.1702], ["Ga", 0.5, 0.3333, 0.1702], ["Ga", 0.6667, 0.6667, 0.1702], ["Ga", 0.8333, 1.0, 0.1702], ["Ga", 0.6667, 0.1667, 0.1702], ["Ga", 0.8333, 0.5, 0.1702], ["Ga", 0.0, 0.8333, 0.1702], ["Ga", 1.0, 0.3333, 0.1702], ["N", 0.0, 0.5, 0.1842], ["N", 0.1667, 0.8333, 0.1842], ["N", 0.0, 0.0, 0.1842], ["N", 0.1667, 0.3333, 0.1842], ["N", 0.3333, 0.6667, 0.1842], ["N", 0.3333, 0.1667, 0.1842], ["N", 0.5, 0.5, 0.1842], ["N", 0.6667, 0.8333, 0.1842], ["N", 0.5, 0.0, 0.1842], ["N", 0.6667, 0.3333, 0.1842], ["N", 0.8333, 0.6667, 0.1842], ["N", 0.8333, 0.1667, 0.1842], ["Ga", 0.0, 0.5, 0.227], ["Ga", 0.1667, 0.8333, 0.227], ["Ga", 0.0, 0.0, 0.227], ["Ga", 0.1667, 0.3333, 0.227], ["Ga", 0.3333, 0.6667, 0.227], ["Ga", 0.3333, 0.1667, 0.227], ["Ga", 0.5, 0.5, 0.227], ["Ga", 0.6667, 0.8333, 0.227], ["Ga", 0.5, 0.0, 0.227], ["Ga", 0.6667, 0.3333, 0.227], ["Ga", 0.8333, 0.6667, 0.227], ["Ga", 0.8333, 0.1667, 0.227], ["N", 0.1667, 0.6667, 0.241], ["N", 0.3333, 1.0, 0.241], ["N", 0.1667, 0.1667, 0.241], ["N", 0.3333, 0.5, 0.241], ["N", 0.5, 0.8333, 0.241], ["N", 0.5, 0.3333, 0.241], ["N", 0.6667, 0.6667, 0.241], ["N", 0.8333, 1.0, 0.241], ["N", 0.6667, 0.1667, 0.241], ["N", 0.8333, 0.5, 0.241], ["N", 0.0, 0.8333, 0.241], ["N", 1.0, 0.3333, 0.241], ["H", 0.3333, 1.0, 0.2632], ["H", 0.1667, 0.1667, 0.2632], ["H", 0.3333, 0.5, 0.2632], ["H", 0.5, 0.8333, 0.2632], ["H", 0.6667, 0.6667, 0.2632], ["H", 0.6667, 0.1667, 0.2632], ["H", 0.8333, 0.5, 0.2632], ["H", 0.0, 0.8333, 0.2632], ["H", 1.0, 0.3333, 0.2632], ["Ga", 0.1941, 0.6965, 0.741], ["O", 0.063, 0.2037, 0.9076], ["Ga", 0.1377, 0.3458, 0.8814], ["O", 0.3092, 0.9438, 0.8619], ["Ga", 0.5575, 0.7102, 0.7208], ["O", 0.4528, 0.1465, 0.9081], ["O", 0.5409, 0.3701, 0.6983], ["Ga", 0.4543, 0.4164, 0.727], ["O", 0.5283, 0.0139, 0.9587], ["O", 0.4117, 0.3945, 0.8018], ["O", 0.8357, 0.1812, 0.6533], ["O", 0.3861, 0.05, 0.8142], ["Zr", 0.6642, 0.6628, 0.9339], ["Ga", 0.6649, 0.3542, 0.8394], ["Zr", 0.6598, 0.8603, 0.8009], ["Ga", 0.8381, 0.3357, 0.9441], ["Ga", 0.7121, 0.2567, 0.7739], ["O", 0.507, 0.9022, 0.8037], ["Ga", 0.8522, 0.5412, 0.7379], ["O", 0.146, 0.9669, 0.9139], ["O", 0.6507, 0.1574, 0.6942], ["O", 0.5365, 0.6941, 0.9054], ["Zr", 0.8342, 0.0095, 0.7434], ["O", 0.0232, 0.844, 0.6884], ["O", 0.6672, 0.8445, 0.9592], ["O", 0.2933, 0.7888, 0.9136], ["O", 0.8326, 0.6911, 0.7931], ["Zr", 0.9582, 0.1993, 0.8142], ["O", 0.021, 0.9914, 0.9598], ["O", 0.3421, 0.1453, 0.6543], ["O", 0.8272, 0.6878, 0.9606], ["O", 0.8283, 0.3494, 0.9043], ["Ga", 0.0233, 0.1817, 0.6787], ["O", 0.721, 0.0331, 0.9027], ["Ga", 0.836, 0.5257, 0.8943], ["O", 0.507, 0.5054, 0.6517], ["O", 0.7008, 0.6994, 0.6998], ["O", 0.0148, 0.2012, 0.7495], ["Ga", 0.3108, 0.4754, 0.941], ["O", 0.8351, 0.0109, 0.6979], ["Ga", 0.1967, 0.0118, 0.6811], ["O", 0.1394, 0.3426, 0.7999], ["O", 0.8629, 0.0103, 0.7929], ["Ga", 0.1436, 0.6545, 0.9385], ["O", 0.1893, 0.1423, 0.841], ["O", 0.3435, 0.1554, 0.9619], ["O", 0.8634, 0.5263, 0.6977], ["O", 0.668, 0.3149, 0.9599], ["O", 0.8102, 0.796, 0.854], ["O", 0.348, 0.34, 0.9169], ["Ga", 0.2891, 0.4209, 0.7746], ["Ga", 0.0154, 0.3645, 0.7378], ["O", 0.675, 0.3405, 0.6547], ["Ga", 0.3469, 0.4993, 0.6676], ["O", 0.7118, 0.9844, 0.8436], ["O", 0.9651, 0.2654, 0.859], ["O", 0.0662, 0.8378, 0.818], ["Ga", 0.2921, 0.9492, 0.9008], ["Ga", 0.3344, 0.3232, 0.8369], ["O", 0.8164, 0.2411, 0.8036], ["O", 0.1949, 0.7078, 0.7005], ["O", 0.5953, 0.673, 0.8139], ["O", 0.8261, 0.1718, 0.9596], ["Ga", 0.031, 0.6795, 0.6776], ["Ga", 0.9897, 0.8191, 0.9359], ["Zr", 0.504, 0.9825, 0.8411], ["O", 0.5234, 0.162, 0.7587], ["O", 0.5119, 0.848, 0.7043], ["Ga", 0.3577, 0.0247, 0.7752], ["O", 0.1868, 0.3148, 0.9621], ["Ga", 0.5089, 0.2039, 0.6781], ["O", 0.9883, 0.5136, 0.6534], ["Ga", 0.7964, 0.1964, 0.8784], ["Ga", 0.8491, 0.3521, 0.6755], ["O", 0.9985, 0.0233, 0.6536], ["Ga", 0.3671, 0.688, 0.8935], ["Ga", 0.6667, 0.5368, 0.6765], ["O", 0.8193, 0.8182, 0.912], ["O", 0.9928, 0.4862, 0.9595], ["Zr", 0.5223, 0.0212, 0.7273], ["O", 0.4069, 0.5374, 0.7053], ["O", 0.1451, 0.1326, 0.7012], ["O", 0.7051, 0.0918, 0.7507], ["O", 0.475, 0.8124, 0.8655], ["O", 0.6549, 0.8224, 0.7545], ["O", 0.6783, 0.51, 0.7472], ["O", 0.1779, 0.5223, 0.7506], ["Ga", 0.8842, 0.7135, 0.832], ["O", 0.9779, 0.3158, 0.6983], ["O", 0.2965, 0.2925, 0.7477], ["Ga", 0.1385, 0.1152, 0.7422], ["O", 0.1977, 0.8259, 0.6532], ["O", 0.988, 0.6598, 0.914], ["O", 0.291, 0.4305, 0.8596], ["O", 0.7016, 0.8658, 0.653], ["O", 0.503, 0.9655, 0.6536], ["O", 0.1812, 0.3386, 0.6553], ["Ga", 0.6849, 0.0115, 0.672], ["Ga", 0.217, 0.9978, 0.8337], ["O", 0.0246, 0.6915, 0.7524], ["O", 0.1252, 0.7904, 0.9607], ["Zr", 0.6145, 0.5346, 0.787], ["O", 0.2821, 0.6196, 0.96], ["O", 0.2204, 0.516, 0.9081], ["O", 0.4717, 0.5512, 0.7571], ["O", 0.665, 0.3781, 0.8004], ["O", 0.8199, 0.5321, 0.8535], ["O", 0.6529, 0.1935, 0.856], ["O", 0.6606, 0.4912, 0.9095], ["Ga", 0.6866, 0.0041, 0.9424], ["O", 0.4883, 0.5353, 0.9607], ["Ga", 0.0109, 0.832, 0.7745], ["Ga", 0.499, 0.1599, 0.9466], ["Ga", 0.3472, 0.8057, 0.6735], ["O", 0.8618, 0.3849, 0.7503], ["O", 0.3706, 0.0451, 0.7019], ["Zr", 0.6978, 0.8503, 0.8767], ["Zr", 0.1686, 0.1519, 0.9329], ["Ga", 0.4881, 0.3357, 0.8966], ["O", 0.9626, 0.9289, 0.747], ["Ga", 0.8508, 0.8491, 0.6756], ["O", 0.8194, 0.6713, 0.6532], ["O", 0.3409, 0.6544, 0.6526], ["O", 0.5014, 0.3388, 0.8568], ["O", 0.1893, 0.0128, 0.7693], ["O", 0.3445, 0.8717, 0.7528]]}, "structure_after_r2scan": {"lattice_angstrom": [[9.567, 5.524, 0.0], [-9.567, 5.524, 0.0], [0.0, 0.0, 45.771]], "sites_fractional": [["Ga", 0.0014, 0.5042, 0.6127], ["Ga", 0.1711, 0.8337, 0.6136], ["Ga", 0.9985, 0.0029, 0.6134], ["Ga", 0.1646, 0.3304, 0.613], ["Ga", 0.3336, 0.666, 0.6112], ["Ga", 0.3344, 0.165, 0.614], ["Ga", 0.5017, 0.5009, 0.6107], ["Ga", 0.6688, 0.8357, 0.6133], ["Ga", 0.4982, 0.9942, 0.6134], ["Ga", 0.6681, 0.3332, 0.6139], ["Ga", 0.8295, 0.6651, 0.6136], ["Ga", 0.8341, 0.1683, 0.6123], ["N", 0.1677, 0.6675, 0.5983], ["N", 0.3352, 0.9995, 0.599], ["N", 0.1685, 0.1661, 0.5994], ["N", 0.3312, 0.4971, 0.5986], ["N", 0.5011, 0.8312, 0.5984], ["N", 0.5008, 0.3316, 0.5994], ["N", 0.6673, 0.6695, 0.5983], ["N", 0.8343, 0.0029, 0.5981], ["N", 0.6641, 0.1645, 0.5996], ["N", 0.8317, 0.5003, 0.599], ["N", 0.0009, 0.8336, 0.6009], ["N", 0.0009, 0.3358, 0.5992], ["Ga", 0.1666, 0.6669, 0.5561], ["Ga", 0.3338, 0.9999, 0.5566], ["Ga", 0.1671, 0.1665, 0.5567], ["Ga", 0.3326, 0.4994, 0.5561], ["Ga", 0.5008, 0.8335, 0.5562], ["Ga", 0.5002, 0.3324, 0.5566], ["Ga", 0.6673, 0.6678, 0.5561], ["Ga", 0.8335, 0.0004, 0.5561], ["Ga", 0.666, 0.1662, 0.5567], ["Ga", 0.8327, 0.5001, 0.5565], ["Ga", 0.0002, 0.8333, 0.5573], ["Ga", 0.0002, 0.3338, 0.5565], ["N", 0.0, 0.5, 0.5423], ["N", 0.1667, 0.8333, 0.5423], ["N", 0.0, 0.0, 0.5423], ["N", 0.1667, 0.3333, 0.5423], ["N", 0.3333, 0.6667, 0.5423], ["N", 0.3333, 0.1667, 0.5423], ["N", 0.5, 0.5, 0.5423], ["N", 0.6667, 0.8333, 0.5423], ["N", 0.5, 0.0, 0.5423], ["N", 0.6667, 0.3333, 0.5423], ["N", 0.8333, 0.6667, 0.5423], ["N", 0.8333, 0.1667, 0.5423], ["Ga", 0.0, 0.5, 0.4995], ["Ga", 0.1667, 0.8333, 0.4995], ["Ga", 0.0, 0.0, 0.4995], ["Ga", 0.1667, 0.3333, 0.4995], ["Ga", 0.3333, 0.6667, 0.4995], ["Ga", 0.3333, 0.1667, 0.4995], ["Ga", 0.5, 0.5, 0.4995], ["Ga", 0.6667, 0.8333, 0.4995], ["Ga", 0.5, 0.0, 0.4995], ["Ga", 0.6667, 0.3333, 0.4995], ["Ga", 0.8333, 0.6667, 0.4995], ["Ga", 0.8333, 0.1667, 0.4995], ["N", 0.1667, 0.6667, 0.4855], ["N", 0.3333, 1.0, 0.4855], ["N", 0.1667, 0.1667, 0.4855], ["N", 0.3333, 0.5, 0.4855], ["N", 0.5, 0.8333, 0.4855], ["N", 0.5, 0.3333, 0.4855], ["N", 0.6667, 0.6667, 0.4855], ["N", 0.8333, 1.0, 0.4855], ["N", 0.6667, 0.1667, 0.4855], ["N", 0.8333, 0.5, 0.4855], ["N", 0.0, 0.8333, 0.4855], ["N", 1.0, 0.3333, 0.4855], ["Ga", 0.1667, 0.6667, 0.4428], ["Ga", 0.3333, 1.0, 0.4428], ["Ga", 0.1667, 0.1667, 0.4428], ["Ga", 0.3333, 0.5, 0.4428], ["Ga", 0.5, 0.8333, 0.4428], ["Ga", 0.5, 0.3333, 0.4428], ["Ga", 0.6667, 0.6667, 0.4428], ["Ga", 0.8333, 1.0, 0.4428], ["Ga", 0.6667, 0.1667, 0.4428], ["Ga", 0.8333, 0.5, 0.4428], ["Ga", 0.0, 0.8333, 0.4428], ["Ga", 1.0, 0.3333, 0.4428], ["N", 0.0, 0.5, 0.4288], ["N", 0.1667, 0.8333, 0.4288], ["N", 0.0, 0.0, 0.4288], ["N", 0.1667, 0.3333, 0.4288], ["N", 0.3333, 0.6667, 0.4288], ["N", 0.3333, 0.1667, 0.4288], ["N", 0.5, 0.5, 0.4288], ["N", 0.6667, 0.8333, 0.4288], ["N", 0.5, 0.0, 0.4288], ["N", 0.6667, 0.3333, 0.4288], ["N", 0.8333, 0.6667, 0.4288], ["N", 0.8333, 0.1667, 0.4288], ["Ga", 0.0, 0.5, 0.386], ["Ga", 0.1667, 0.8333, 0.386], ["Ga", 0.0, 0.0, 0.386], ["Ga", 0.1667, 0.3333, 0.386], ["Ga", 0.3333, 0.6667, 0.386], ["Ga", 0.3333, 0.1667, 0.386], ["Ga", 0.5, 0.5, 0.386], ["Ga", 0.6667, 0.8333, 0.386], ["Ga", 0.5, 0.0, 0.386], ["Ga", 0.6667, 0.3333, 0.386], ["Ga", 0.8333, 0.6667, 0.386], ["Ga", 0.8333, 0.1667, 0.386], ["N", 0.1667, 0.6667, 0.372], ["N", 0.3333, 1.0, 0.372], ["N", 0.1667, 0.1667, 0.372], ["N", 0.3333, 0.5, 0.372], ["N", 0.5, 0.8333, 0.372], ["N", 0.5, 0.3333, 0.372], ["N", 0.6667, 0.6667, 0.372], ["N", 0.8333, 1.0, 0.372], ["N", 0.6667, 0.1667, 0.372], ["N", 0.8333, 0.5, 0.372], ["N", 0.0, 0.8333, 0.372], ["N", 1.0, 0.3333, 0.372], ["H", 0.3333, 1.0, 0.3498], ["H", 0.1667, 0.1667, 0.3498], ["H", 0.3333, 0.5, 0.3498], ["H", 0.5, 0.8333, 0.3498], ["H", 0.6667, 0.6667, 0.3498], ["H", 0.6667, 0.1667, 0.3498], ["H", 0.8333, 0.5, 0.3498], ["H", 0.0, 0.8333, 0.3498], ["H", 1.0, 0.3333, 0.3498], ["Ga", 0.0031, 0.5023, 0.9999], ["Ga", 0.1643, 0.8308, 0.0002], ["Ga", 0.001, 0.9984, 0.9993], ["Ga", 0.1676, 0.3319, 0.001], ["Ga", 0.3286, 0.6623, 0.9991], ["Ga", 0.3316, 0.1662, 0.0013], ["Ga", 0.4973, 0.5033, 0.9998], ["Ga", 0.6666, 0.8341, 0.9997], ["Ga", 0.5005, 0.9988, 0.0004], ["Ga", 0.6674, 0.3349, 0.001], ["Ga", 0.8353, 0.6709, 0.9997], ["Ga", 0.8351, 0.1695, 0.0011], ["N", 0.1663, 0.6662, 0.0145], ["N", 0.3335, 0.9979, 0.0137], ["N", 0.1653, 0.1645, 0.0147], ["N", 0.332, 0.4998, 0.0148], ["N", 0.4974, 0.8307, 0.0131], ["N", 0.501, 0.3369, 0.0135], ["N", 0.6669, 0.6681, 0.0137], ["N", 0.8346, 0.0015, 0.0133], ["N", 0.6664, 0.167, 0.0147], ["N", 0.8346, 0.5024, 0.0132], ["N", 0.0003, 0.8338, 0.0146], ["N", 0.0013, 0.3348, 0.014], ["Ga", 0.1669, 0.6666, 0.0567], ["Ga", 0.3332, 0.9992, 0.0566], ["Ga", 0.166, 0.1661, 0.0569], ["Ga", 0.3333, 0.5003, 0.0568], ["Ga", 0.4992, 0.8325, 0.0563], ["Ga", 0.5002, 0.3344, 0.0566], ["Ga", 0.6668, 0.6669, 0.0564], ["Ga", 0.8339, 0.0001, 0.0564], ["Ga", 0.6665, 0.1665, 0.0571], ["Ga", 0.8339, 0.5009, 0.0564], ["Ga", 0.0001, 0.8336, 0.0568], ["Ga", 0.0005, 0.3339, 0.0567], ["N", 0.0, 0.5, 0.0707], ["N", 0.1667, 0.8333, 0.0707], ["N", 0.0, 0.0, 0.0707], ["N", 0.1667, 0.3333, 0.0707], ["N", 0.3333, 0.6667, 0.0707], ["N", 0.3333, 0.1667, 0.0707], ["N", 0.5, 0.5, 0.0707], ["N", 0.6667, 0.8333, 0.0707], ["N", 0.5, 0.0, 0.0707], ["N", 0.6667, 0.3333, 0.0707], ["N", 0.8333, 0.6667, 0.0707], ["N", 0.8333, 0.1667, 0.0707], ["Ga", 0.0, 0.5, 0.1135], ["Ga", 0.1667, 0.8333, 0.1135], ["Ga", 0.0, 0.0, 0.1135], ["Ga", 0.1667, 0.3333, 0.1135], ["Ga", 0.3333, 0.6667, 0.1135], ["Ga", 0.3333, 0.1667, 0.1135], ["Ga", 0.5, 0.5, 0.1135], ["Ga", 0.6667, 0.8333, 0.1135], ["Ga", 0.5, 0.0, 0.1135], ["Ga", 0.6667, 0.3333, 0.1135], ["Ga", 0.8333, 0.6667, 0.1135], ["Ga", 0.8333, 0.1667, 0.1135], ["N", 0.1667, 0.6667, 0.1275], ["N", 0.3333, 1.0, 0.1275], ["N", 0.1667, 0.1667, 0.1275], ["N", 0.3333, 0.5, 0.1275], ["N", 0.5, 0.8333, 0.1275], ["N", 0.5, 0.3333, 0.1275], ["N", 0.6667, 0.6667, 0.1275], ["N", 0.8333, 1.0, 0.1275], ["N", 0.6667, 0.1667, 0.1275], ["N", 0.8333, 0.5, 0.1275], ["N", 0.0, 0.8333, 0.1275], ["N", 1.0, 0.3333, 0.1275], ["Ga", 0.1667, 0.6667, 0.1702], ["Ga", 0.3333, 1.0, 0.1702], ["Ga", 0.1667, 0.1667, 0.1702], ["Ga", 0.3333, 0.5, 0.1702], ["Ga", 0.5, 0.8333, 0.1702], ["Ga", 0.5, 0.3333, 0.1702], ["Ga", 0.6667, 0.6667, 0.1702], ["Ga", 0.8333, 1.0, 0.1702], ["Ga", 0.6667, 0.1667, 0.1702], ["Ga", 0.8333, 0.5, 0.1702], ["Ga", 0.0, 0.8333, 0.1702], ["Ga", 1.0, 0.3333, 0.1702], ["N", 0.0, 0.5, 0.1842], ["N", 0.1667, 0.8333, 0.1842], ["N", 0.0, 0.0, 0.1842], ["N", 0.1667, 0.3333, 0.1842], ["N", 0.3333, 0.6667, 0.1842], ["N", 0.3333, 0.1667, 0.1842], ["N", 0.5, 0.5, 0.1842], ["N", 0.6667, 0.8333, 0.1842], ["N", 0.5, 0.0, 0.1842], ["N", 0.6667, 0.3333, 0.1842], ["N", 0.8333, 0.6667, 0.1842], ["N", 0.8333, 0.1667, 0.1842], ["Ga", 0.0, 0.5, 0.227], ["Ga", 0.1667, 0.8333, 0.227], ["Ga", 0.0, 0.0, 0.227], ["Ga", 0.1667, 0.3333, 0.227], ["Ga", 0.3333, 0.6667, 0.227], ["Ga", 0.3333, 0.1667, 0.227], ["Ga", 0.5, 0.5, 0.227], ["Ga", 0.6667, 0.8333, 0.227], ["Ga", 0.5, 0.0, 0.227], ["Ga", 0.6667, 0.3333, 0.227], ["Ga", 0.8333, 0.6667, 0.227], ["Ga", 0.8333, 0.1667, 0.227], ["N", 0.1667, 0.6667, 0.241], ["N", 0.3333, 1.0, 0.241], ["N", 0.1667, 0.1667, 0.241], ["N", 0.3333, 0.5, 0.241], ["N", 0.5, 0.8333, 0.241], ["N", 0.5, 0.3333, 0.241], ["N", 0.6667, 0.6667, 0.241], ["N", 0.8333, 1.0, 0.241], ["N", 0.6667, 0.1667, 0.241], ["N", 0.8333, 0.5, 0.241], ["N", 0.0, 0.8333, 0.241], ["N", 1.0, 0.3333, 0.241], ["H", 0.3333, 1.0, 0.2632], ["H", 0.1667, 0.1667, 0.2632], ["H", 0.3333, 0.5, 0.2632], ["H", 0.5, 0.8333, 0.2632], ["H", 0.6667, 0.6667, 0.2632], ["H", 0.6667, 0.1667, 0.2632], ["H", 0.8333, 0.5, 0.2632], ["H", 0.0, 0.8333, 0.2632], ["H", 1.0, 0.3333, 0.2632], ["Ga", 0.1922, 0.6951, 0.7422], ["O", 0.0658, 0.2089, 0.9062], ["Ga", 0.135, 0.3566, 0.8809], ["O", 0.3119, 0.9507, 0.862], ["Ga", 0.5422, 0.6994, 0.7236], ["O", 0.4531, 0.1551, 0.908], ["O", 0.5315, 0.3705, 0.6976], ["Ga", 0.4227, 0.4022, 0.7235], ["O", 0.5251, 0.0193, 0.959], ["O", 0.396, 0.3827, 0.7992], ["O", 0.8355, 0.1827, 0.653], ["O", 0.3803, 0.0459, 0.8136], ["Zr", 0.6662, 0.6721, 0.9332], ["Ga", 0.6608, 0.3687, 0.8397], ["Zr", 0.6653, 0.8446, 0.8038], ["Ga", 0.8393, 0.3407, 0.9434], ["Ga", 0.7045, 0.2533, 0.7736], ["O", 0.5306, 0.9133, 0.806], ["Ga", 0.8579, 0.5407, 0.7384], ["O", 0.1471, 0.9718, 0.9137], ["O", 0.6413, 0.1476, 0.6943], ["O", 0.5318, 0.6996, 0.9062], ["Zr", 0.8212, 0.0026, 0.7447], ["O", 0.0166, 0.841, 0.6876], ["O", 0.6699, 0.8511, 0.9592], ["O", 0.2944, 0.7953, 0.9129], ["O", 0.8209, 0.703, 0.793], ["Zr", 0.9443, 0.1979, 0.8161], ["O", 0.0242, 0.9947, 0.9595], ["O", 0.3406, 0.1444, 0.6541], ["O", 0.8326, 0.6994, 0.9597], ["O", 0.8269, 0.3566, 0.9038], ["Ga", 0.0156, 0.1776, 0.6786], ["O", 0.7146, 0.044, 0.9048], ["Ga", 0.836, 0.5322, 0.8947], ["O", 0.4929, 0.5046, 0.6508], ["O", 0.685, 0.6996, 0.7001], ["O", 0.0035, 0.193, 0.7473], ["Ga", 0.3141, 0.4823, 0.9406], ["O", 0.829, 0.0093, 0.6982], ["Ga", 0.1938, 0.0087, 0.6809], ["O", 0.1222, 0.3325, 0.7989], ["O", 0.8582, 0.0124, 0.7932], ["Ga", 0.1482, 0.6561, 0.9379], ["O", 0.1918, 0.1483, 0.8418], ["O", 0.344, 0.1626, 0.9615], ["O", 0.8787, 0.5255, 0.6987], ["O", 0.6696, 0.3204, 0.9597], ["O", 0.7774, 0.8148, 0.8456], ["O", 0.3478, 0.3485, 0.9164], ["Ga", 0.2742, 0.4128, 0.7741], ["Ga", 0.0095, 0.3591, 0.7375], ["O", 0.674, 0.3347, 0.6549], ["Ga", 0.3301, 0.4957, 0.6661], ["O", 0.7318, 0.0296, 0.8494], ["O", 0.9664, 0.2859, 0.8594], ["O", 0.0551, 0.8449, 0.8196], ["Ga", 0.2959, 0.9579, 0.9008], ["Ga", 0.3303, 0.3313, 0.8363], ["O", 0.8038, 0.2381, 0.8038], ["O", 0.1942, 0.7089, 0.7015], ["O", 0.5675, 0.6474, 0.8109], ["O", 0.8265, 0.1783, 0.9599], ["Ga", 0.0336, 0.6804, 0.6786], ["Ga", 0.0046, 0.8245, 0.9379], ["Zr", 0.509, 0.9971, 0.8408], ["O", 0.5161, 0.1619, 0.7584], ["O", 0.4971, 0.8372, 0.7063], ["Ga", 0.3493, 0.0264, 0.7748], ["O", 0.1868, 0.3207, 0.9615], ["Ga", 0.5074, 0.2027, 0.6782], ["O", 0.9897, 0.5187, 0.6524], ["Ga", 0.7896, 0.1975, 0.8765], ["Ga", 0.8555, 0.3614, 0.6752], ["O", 0.991, 0.0205, 0.6533], ["Ga", 0.3689, 0.6969, 0.893], ["Ga", 0.6444, 0.543, 0.6765], ["O", 0.8087, 0.8226, 0.908], ["O", 0.9947, 0.491, 0.9589], ["Zr", 0.514, 0.0157, 0.7277], ["O", 0.3876, 0.5303, 0.7034], ["O", 0.1405, 0.1294, 0.7003], ["O", 0.6969, 0.0897, 0.7499], ["O", 0.4844, 0.8256, 0.8655], ["O", 0.6473, 0.8155, 0.7571], ["O", 0.6898, 0.5176, 0.7466], ["O", 0.1745, 0.5176, 0.7507], ["Ga", 0.8708, 0.7254, 0.8322], ["O", 0.9789, 0.3182, 0.6975], ["O", 0.2781, 0.2853, 0.7467], ["Ga", 0.1234, 0.1065, 0.7413], ["O", 0.1975, 0.8279, 0.6538], ["O", 0.9909, 0.6664, 0.914], ["O", 0.2855, 0.4403, 0.8581], ["O", 0.6971, 0.8674, 0.6528], ["O", 0.5, 0.9614, 0.6536], ["O", 0.1706, 0.333, 0.6541], ["Ga", 0.6849, 0.0163, 0.6719], ["Ga", 0.2146, 0.0013, 0.8344], ["O", 0.025, 0.6917, 0.754], ["O", 0.1343, 0.7945, 0.9609], ["Zr", 0.6054, 0.5253, 0.7843], ["O", 0.2856, 0.6247, 0.9599], ["O", 0.2197, 0.5246, 0.9079], ["O", 0.4653, 0.5423, 0.7534], ["O", 0.66, 0.3799, 0.8004], ["O", 0.8128, 0.55, 0.8542], ["O", 0.646, 0.2094, 0.8565], ["O", 0.6605, 0.4992, 0.9097], ["Ga", 0.6832, 0.0106, 0.9437], ["O", 0.4916, 0.5408, 0.9601], ["Ga", 0.0019, 0.8313, 0.7746], ["Ga", 0.4999, 0.168, 0.9465], ["Ga", 0.3468, 0.804, 0.6745], ["O", 0.8589, 0.3802, 0.7506], ["O", 0.3651, 0.0435, 0.7019], ["Zr", 0.6947, 0.8683, 0.8787], ["Zr", 0.1693, 0.1591, 0.9323], ["Ga", 0.4884, 0.3447, 0.8964], ["O", 0.9521, 0.9226, 0.746], ["Ga", 0.843, 0.8488, 0.6761], ["O", 0.8023, 0.6665, 0.6537], ["O", 0.3317, 0.6537, 0.6519], ["O", 0.4982, 0.3544, 0.8566], ["O", 0.1793, 0.01, 0.769], ["O", 0.339, 0.8704, 0.7542]]}, "definitions": "The barrier for holes is the channel's valence edge less the insulator's, and that for electrons is the insulator's conduction edge less the channel's. By our own rule, the glass's valence edge passes over one filled level for every 20 anions, which in oxides usually puts it 0.2 to 0.7 eV under the highest, and with nitrogen can put it further. Its conduction edge passes over up to as many empty levels that are spread over fewer than ten atoms.", "run_times": ["r²SCAN and HSE06 on the channel's crystal (4 atoms): 11 s on 16 vCPUs (Intel Xeon).", "melt, quench and vibrations of the glass with PET-MAD, 6 runs (117 atoms): 2,547 to 2,969 s each on 4 vCPUs (AMD EPYC).", "r²SCAN relaxation of the glass in the DFT code, 6 runs (117 atoms): 190 to 483 s each on 16 vCPUs (AMD EPYC, Intel Xeon).", "levels of the glass in the DFT code, once with HSE06 and twice with dielectric-dependent PBE0, 6 runs (117 atoms): 322 to 690 s each on 16 vCPUs (AMD EPYC, Intel Xeon).", "melt and quench of the insulator on the channel with PET-MAD, 10 runs (294 atoms): 1,564 to 2,361 s each on 16 vCPUs (AMD EPYC).", "r²SCAN relaxation of the stack in the DFT code, 10 runs (384 atoms): 300 to 1,093 s each on 16 vCPUs (AMD EPYC, Intel Xeon)."]}